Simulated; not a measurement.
{"formula": "KTaP2O6(P2O7)", "space_group": "P2_12_12_1", "property": "point defect", "of": {"defect": "interstitial H"}, "method": {"name": "DD-RSH-CAM supercell at one k-point, with the atoms held where r²SCAN left them after a search in PBEsol, and corrected for its size", "program": "VASP 6.6.1, with our DFT code for the band gap and the permittivities, and pydefect 0.10.1 for the correction"}, "notes": ["Charges from +1 to −1 were calculated, in a supercell of 152 atoms whose images lie 11.0 Å apart. There, at one mean-value k-point, away from Γ, VASP relaxed eleven defect structures with PBEsol, and then, with r²SCAN, the best at each charge that the defect held. A relaxation stops, often at its first step in the second functional, once it is predicted to gain under 4 meV more in the first or 8 meV in the second, and that gain is counted. One that runs out of steps may have up to 50 meV left. The size correction (after Kumagai and Oba) uses a static permittivity of 6.5 to 8.0 by axis.", "Only its likeliest places were calculated, so a lower one may have been missed. Only the nearest neighbours are listed, so longer bonds may be left out.", "The remaining notes are on the crystal's structure and ground state.", "In a wide-gap oxide of Ti, V, Nb, Ta, Mo or W, the gap in r²SCAN is typically 0 to 15% below the measured edge of absorption, by our tests.", "With spin–orbit coupling a gap in r²SCAN is usually too narrow, so it needn't be nearer the real one than the gap without."], "caution": "Some of these results are doubtful; see the notes after them.", "structure": {"cell": {"a": 7.072, "b": 8.453, "c": 17.972}, "sites": [["K", "4a", 0.2402, 0.2006, 0.024], ["Ta", "4a", 0.2273, 0.7812, 0.7906], ["P", "4a", 0.0587, 0.7868, 0.073], ["P", "4a", 0.0803, 0.3921, 0.5729], ["P", "4a", 0.0992, 0.8418, 0.3207], ["P", "4a", 0.0984, 0.4005, 0.8344], ["O", "4a", 0.0083, 0.2688, 0.5119], ["O", "4a", 0.0052, 0.8328, 0.8542], ["O", "4a", 0.042, 0.557, 0.5543], ["O", "4a", 0.0523, 0.8414, 0.4], ["O", "4a", 0.0683, 0.3005, 0.2317], ["O", "4a", 0.0833, 0.8321, 0.7022], ["O", "4a", 0.0989, 0.399, 0.9158], ["O", "4a", 0.1168, 0.2394, 0.3828], ["O", "4a", 0.1346, 0.563, 0.7976], ["O", "4a", 0.15, 0.9361, 0.0919], ["O", "4a", 0.185, 0.9974, 0.2905], ["O", "4a", 0.1978, 0.6384, 0.0787], ["O", "4a", 0.2436, 0.7075, 0.2961]], "relaxed_in": "r²SCAN", "starting_structure": "a calculated one from the Materials Project"}, "values": {"host_band_gap_eV": 8.06, "stable_charges": [1, 0, -1], "transition_levels": [{"charges": "+1/0", "above_valence_band_eV": 6.04, "below_conduction_band_eV": 2.01}, {"charges": "0/-1", "above_valence_band_eV": 7.16, "below_conduction_band_eV": 0.89}]}, "ground_state": {"method": "r²SCAN", "program": "our DFT code", "energy_above_hull_meV_per_atom": 0, "magnetic_order": "none"}, "notes_on_the_results": {"notes": ["VASP then ran DD-RSH-CAM on four of the defect's structures and on the perfect cell, with the atoms held. Those are the states that were stable in r²SCAN or might become so, and the hybrid hasn't tested any other charge. The valence-band top is the perfect cell's highest level, moved by r²SCAN's step from its k-point to the true top, and the gap of 8.1 eV is DD-RSH-CAM's by our DFT code. These values leave out spin–orbit coupling, which narrows the ground state's gap by 0.11 eV. DD-RSH-CAM's share of exact exchange falls from 100% at short range to 37% at long range, which is the inverse of the crystal's electronic permittivity, and is half way between at 0.4 Å. Where a band edge is made of d levels whose shell isn't full, DD-RSH-CAM's gap can be far too wide: by 1 to 3 eV in the monoxides from MnO to NiO (Liu et al., 2020, J. Phys.: Condens. Matter 32, 015502). In our tests it is 0.7 eV too wide in TiO₂, whose shell is empty, and in LiCoO₂, whose cobalt has no moment, it is 6.5 eV where HSE06 gives 4.2.", "As the Fermi level rises through the gap, the defect's charge goes from +1 to 0, then −1. (+1/0) lies 6.04 eV above the valence-band top and 2.01 eV below the conduction-band bottom. (0/−1) lies 7.16 eV above the valence-band top and 0.89 eV below the conduction-band bottom.", "Counting from the valence-band top, the study from r²SCAN's energies, in HSE06's gap of 5.4 eV, has (+1/0) at 3.95 eV; (0/−1) unsettled at 5.19 eV. That puts (+1/0) 1.49 eV below HSE06's conduction-band bottom. That study's energy at a charge of 0 isn't plain r²SCAN's, whose self-interaction tends to spread a carrier. The trapped electron's energy is taken from its orbital, as calculated in the same structure without that carrier.", "At a charge of +1, it has 2 O at 1.11 to 1.35 Å. At a charge of 0, with one unpaired electron and 91% of the atoms' spin on one Ta, it has 2 O at 1.11 to 1.34 Å. At a charge of −1, it has 1 P at 1.42 Å.", "At a charge of 0, DD-RSH-CAM leaves a force of 0.8 eV/Å, net of any in the perfect cell, on an atom, so that state might gain up to some tenths of an eV by relaxing. With self-interaction taken out, the study in r²SCAN traps an electron 1.49 eV from the conduction-band bottom, at a charge of 0. Methods can differ by half an eV or more on such a carrier, even on one structure.", "In the study in r²SCAN, the last electron at a charge of −1 is bound hardly more deeply, if at all, than one that traps itself in the perfect crystal, which gains 0.95 eV with its self-interaction avoided. So it may belong or pass to the host, and that charge may not be stable.", "The remaining notes are on the crystal's structure and ground state.", "The ground state's band edges weren't searched for again with spin–orbit coupling, so its gap with that may be too wide."], "on_the_method": {"known_error": "This sort of defect wasn't checked systematically, but donors' levels deeper than 0.1 eV were 0.4 eV from measured ones on average, and anion vacancies' 0.2 eV."}}, "run_times": {"this_property": ["Our DFT code, r²SCAN DFPT permittivity and Born charges with their ground state (76 atoms, 8 k-points, further k-points of its own for the field's response): 94 s on 16 vCPUs (Intel Xeon).", "Our DFT code, RPA@r²SCAN dielectric matrix at one q-point with its ground state (76 atoms, 2 k-points, 4,482 empty bands, 100 eV screening cutoff): 23 min on 16 vCPUs (Intel Xeon).", "Our DFT code, DD-RSH-CAM single point (76 atoms, 9 k-points): 8.6 min on 32 vCPUs (Intel Xeon).", "Our DFT code, DD-RSH-CAM's screened stand-in single point with band energies (76 atoms, 9 k-points, bands at 1 k-point): 8.2 min on 32 vCPUs (Intel Xeon).", "Our DFT code, HSE06 single point with band energies (76 atoms, 9 k-points, bands at 1 k-point): 7.1 min on 32 vCPUs (AMD EPYC).", "Our DFT code, r²SCAN single point with band energies (76 atoms, 16 k-points, bands at 4 k-points): 94 s on 16 vCPUs (Intel Xeon).", "Our DFT code, r²SCAN DFPT Γ-point phonons, permittivity and Born charges with their ground state (76 atoms, 8 k-points, further k-points of its own for the field's response): 23 min on 16 vCPUs (Intel Xeon).", "pydefect, finite-size charge corrections, 21 runs: 2 to 3 s each on 4 vCPUs, summing to 49 s.", "Its runs, timed or not, include those on the perfect crystal, and the semilocal search for the defect's structures."]}}